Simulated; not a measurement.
{"formula": "Na2TbScSe4", "space_group": "P2/m", "property": "relaxed structure and formation energy", "method": {"name": "r²SCAN", "program": "our DFT code", "known_error": "On compounds of trivalent lanthanides with 4f in the core in our tests, it missed measured volumes by 1.5% and five formation enthalpies by 0.1 eV per atom on average. Its competing phases and elements may have used any of our builds. Put on one zero, their energies agreed within 0.13 meV per atom in nine of ten, but about one magnetic run in fifty ended in another state."}, "notes": ["A learned potential took the relaxation's first steps, and DFT finished it. No distortion of lower symmetry was looked for, except any that an order of spins or orbitals brings, so the crystal may be unstable against one.", "The hull is built from a list of measured and predicted phases of these elements, in the same method. Most of those were relaxed by a learned potential and then loosely by DFT, which in a few left the potential's cell as it was.", "A label such as Na1 counts that element's sites, in the structure's order.", "The formation energy is relative to bcc Na, hcp Tb (taken without spin, though weak 5d moments would lower that metal by about 20 meV per atom in r²SCAN with 4f frozen), hcp Sc (ferromagnetic in r²SCAN, unlike the real metal; the moments lower that metal by about 40 meV per Sc atom) and trigonal Se.", "Our list of phases has no other structure of this formula, so none was compared.", "Tb is calculated as trivalent, with its 4f electrons held in the core, so their moment and levels are left out. Its PAW file is pslibrary's, regenerated with an added f projector that was set by agreement with VASP.", "Holding 4f in the core leaves false steps in formation energy from one lanthanide to the next. The energy above the hull mostly cancels these steps. A frozen 4f shell overstates the lanthanides' contraction. In our r²SCAN tests against measured cells, insulators' volumes were typically 2% too large with Pr or Nd and 1 to 2% too small with Dy to Tm, against 0.5% too large with Y, La or Lu.", "The gap in r²SCAN is typically 20 to 30% too narrow, by our tests."], "values": {"formation_energy_eV_per_atom": -1.908, "energy_above_hull_meV_per_atom": 12, "band_gap_eV": 1.84, "gap_is_direct": true, "least_direct_gap_eV": 1.84, "density_g_per_cm3": 4.82, "volume_Å3_per_atom": 24.38, "magnetic_order_without_4f_moments": "none", "dimensions_of_bonding": 3, "is_polar": false, "nearest_neighbours_Å": {"Sc–Se": 2.75, "Tb–Se": 2.85, "Na–Se": 2.96}, "neighbours": {"Na1": "6 Se at 3.05 Å [NaSe₆ octahedron, angles 83 to 97°]", "Na2": "6 Se at 2.96 Å [NaSe₆ octahedron, angles 83 to 97°]", "Tb": "6 Se (4 at 2.85 and 2 at 2.86 Å) [TbSe₆ octahedron, angles 86 to 94°]", "Sc": "6 Se (2 at 2.75 and 4 at 2.76 Å) [ScSe₆ octahedron, angles 86 to 94°]", "Se1": "1 Sc at 2.75 Å, 2 Tb at 2.85 Å and 3 Na (2 at 2.96 and 1 at 3.05 Å)", "Se2": "2 Sc at 2.76 Å, 1 Tb at 2.86 Å and 3 Na (1 at 2.96 and 2 at 3.05 Å)"}, "lowest_mixture_of_other_formulas": [{"formula": "NaScSe2", "space_group": "R-3m", "share_of_atoms": 0.5, "formation_energy_eV_per_atom": -1.843, "structure_is_by_analogy": true}, {"formula": "NaTbSe2", "space_group": "R-3m", "share_of_atoms": 0.5, "formation_energy_eV_per_atom": -1.996, "structure_is_from": "the Materials Project"}], "energy_above_that_mixture_meV_per_atom": 12}, "structure": {"cell": {"a": 6.996, "b": 4.039, "c": 7.287, "beta": 108.66}, "sites": [["Na", "1a", 0, 0, 0], ["Na", "1e", 0.5, 0.5, 0], ["Tb", "1f", 0, 0.5, 0.5], ["Sc", "1g", 0.5, 0, 0.5], ["Se", "2m", 0.2545, 0, 0.7287], ["Se", "2n", 0.2701, 0.5, 0.2776]], "relaxed_in": "r²SCAN", "before_relaxation": {"source": "a calculated one from the Alexandria database", "space_group": "P2/m", "cell": {"a": 7.024, "b": 4.057, "c": 7.37, "beta": 108.53}, "sites": [["Na", "1a", 0, 0, 0], ["Na", "1e", 0.5, 0.5, 0], ["Tb", "1f", 0, 0.5, 0.5], ["Sc", "1g", 0.5, 0, 0.5], ["Se", "2m", 0.2543, 0, 0.7274], ["Se", "2n", 0.2709, 0.5, 0.279]]}}, "notes_on_the_results": {"notes": ["Through its 6 Se, Na1 shares edges with 6 Na, 4 Tb and 2 Sc, and corners with 6 Sc. Through its 6 Se, Na2 shares edges with 6 Na, 2 Tb and 4 Sc, and corners with 6 Tb. Through its 6 Se, Tb shares edges with 6 Na, 2 Tb and 4 Sc, and corners with 6 Na. Through its 6 Se, Sc shares edges with 6 Na, 4 Tb and 2 Sc, and corners with 6 Na.", "No moments survive from a start with parallel spins.", "The band gap is direct, at Γ. The conduction bands are as low at the zone-boundary point k = (0.5, 0.5, −0.5), to within 0.01 eV. Here k is in the reciprocal axes of the conventional cell."]}, "run_times": {"relaxation_and_ground_state": ["The learned potential PET-OMat, first guess at the structure, which DFT may not use (8 atoms): 8 s on 4 vCPUs (AMD EPYC).", "Our DFT code, r²SCAN single point, 2 runs (8 atoms): 22 s (54 k-points, spin-polarised) and 35 s (200 k-points) on 4 vCPUs (Intel Xeon).", "Our DFT code, r²SCAN relaxation (8 atoms, 54 k-points, 5 steps): 13 s on 4 vCPUs (Intel Xeon).", "Our DFT code, r²SCAN single point with band energies, 2 runs (8 atoms, 54 k-points): 6 s (bands at 10 k-points) and 14 s (bands at 114 k-points) on 4 vCPUs (Intel Xeon).", "Together these used 6.5 vCPU-minutes."]}}